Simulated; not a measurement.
{"material": "amorphous La₀.₅Ta₀.₅O₁.₇₁N₀.₁₉ on InGaAs₂", "family": "amorphous insulators on silicon, germanium and other cubic channels", "design": {"channel": "InGaAs2", "host": "Ta", "guest": "La", "share": 0.5, "nitrogen": 0.1}, "what": "one cell of amorphous La₀.₅Ta₀.₅O₁.₇₁N₀.₁₉", "formula": "La16Ta16N6O55", "method": "Quenched from the melt with the learned potential PET-MAD, which also gave the vibrations, and relaxed with its cell in r²SCAN (our DFT code). The gap with vibrations is from one snapshot, so its difference from the gap at rest is noisy. A gap is at Γ. It passes over one filled level for every 20 anions, and up to as many empty ones that are spread over fewer than ten atoms. The optical permittivity is from r²SCAN in VASP.", "check_against_measurements": {"summary": "This method failed its check, against internal photoemission from one group on 12 channels and photoemission from seven groups on silicon. Between channels, a change in the insulator's conduction edge over the channel's valence edge was 0.68 eV off (root mean square), where 0.5 was allowed and predicting no change gives 0.70. A change of insulator was 0.69 eV off for electrons, against 0.64, and 0.87 for holes, against 0.92. Without silica, both were about twice as far off as predicting no change. Against internal photoemission, the conduction edges of insulators other than silica lay 0.5 eV too low on silicon, on average, and 0.5 eV too high on germanium. Barriers for holes were 0.7 eV too high on average, and Al₂O₃'s and HfO₂'s on silicon 0.9 to 2.3 eV too high. Nine of the alloy channels weren't compared, SiGe among them. The channel's gap, which the barrier for electrons subtracts, is unchecked, as are the density, the permittivity and the bonds.", "properties": {}}, "caveats": ["By our own rule, a cell is partly crystallised if its cations' strongest Bragg peak is over half a perfect crystal's. Glassy ones have 0.15 to 0.4 of it, and some lie between.", "The hybrid's gaps of these glasses can miss those of real films by about 2 eV either way. Silica's is 9.9 eV against a measured 8.9 (Afanas'ev and Stesmans, 2000)."], "quench_ps": 14.1, "partly_crystallised": false, "density_g_cm3": 6.825, "optical_permittivity_zz": 4.128, "gap_ev": {"r2scan": 3.658, "hse06": 4.631, "dielectric_dependent_pbe0": 5.326, "dielectric_dependent_pbe0_with_vibrations": 4.927}, "cations": {"La": {"anions_around": 6.938, "median_bond_angstrom": 2.527}, "Ta": {"anions_around": 5.625, "median_bond_angstrom": 1.969}}, "largest_force_left_ev_angstrom": 0.318, "structure_from_learned_potential": {"lattice_angstrom": [[11.395, 0.0, 0.0], [0.0, 11.395, 0.0], [0.0, 0.0, 11.395]], "sites_fractional": [["La", 0.509, 0.7805, 0.9375], ["O", 0.7726, 0.1801, 0.3581], ["Ta", 0.3679, 0.8623, 0.2307], ["La", 0.059, 0.6302, 0.5315], ["O", 0.3422, 0.7735, 0.0985], ["La", 0.6811, 0.5635, 0.1735], ["Ta", 0.3528, 0.0768, 0.9899], ["Ta", 0.931, 0.6775, 0.8317], ["O", 0.6496, 0.5364, 0.6295], ["La", 0.558, 0.2125, 0.4186], ["O", 0.5513, 0.481, 0.0066], ["O", 0.433, 0.4574, 0.7806], ["La", 0.6608, 0.1206, 0.9925], ["O", 0.7272, 0.0353, 0.1862], ["N", 0.6218, 0.6368, 0.8346], ["O", 0.833, 0.987, 0.605], ["O", 0.9531, 0.1982, 0.5678], ["Ta", 0.4931, 0.3417, 0.1406], ["N", 0.9865, 0.2322, 0.2954], ["O", 0.3751, 0.5064, 0.5497], ["Ta", 0.5162, 0.0092, 0.7058], ["O", 0.4758, 0.6888, 0.646], ["La", 0.037, 0.1051, 0.9415], ["O", 0.3338, 0.4092, 0.0707], ["O", 0.2193, 0.9946, 0.9277], ["O", 0.5293, 0.9145, 0.2806], ["O", 0.6539, 0.3096, 0.1092], ["O", 0.0635, 0.011, 0.745], ["Ta", 0.5837, 0.4774, 0.8482], ["Ta", 0.7753, 0.4994, 0.5111], ["O", 0.1983, 0.5437, 0.3988], ["La", 0.7881, 0.2034, 0.7032], ["O", 0.8611, 0.5908, 0.9456], ["La", 0.1904, 0.1362, 0.2701], ["O", 0.7048, 0.3612, 0.8388], ["O", 0.2177, 0.9089, 0.2703], ["Ta", 0.3596, 0.5976, 0.7107], ["Ta", 0.6576, 0.8777, 0.1781], ["O", 0.3493, 0.0016, 0.6882], ["Ta", 0.6722, 0.7091, 0.6799], ["O", 0.1179, 0.63, 0.1696], ["O", 0.5869, 0.8624, 0.735], ["O", 0.3677, 0.2678, 0.5005], ["O", 0.8371, 0.6426, 0.5767], ["O", 0.5587, 0.0623, 0.5578], ["O", 0.3425, 0.6977, 0.8439], ["N", 0.497, 0.4685, 0.2499], ["O", 0.0024, 0.549, 0.7396], ["O", 0.0712, 0.3766, 0.0461], ["O", 0.3762, 0.7295, 0.3301], ["Ta", 0.2125, 0.3511, 0.9758], ["La", 0.0398, 0.8171, 0.2027], ["O", 0.1975, 0.4735, 0.8529], ["O", 0.2214, 0.6661, 0.6526], ["Ta", 0.8958, 0.2685, 0.4347], ["O", 0.8628, 0.1795, 0.0588], ["O", 0.8548, 0.041, 0.8437], ["O", 0.459, 0.9912, 0.8945], ["O", 0.8584, 0.4723, 0.1709], ["O", 0.6954, 0.553, 0.3824], ["O", 0.0166, 0.8025, 0.6622], ["N", 0.8112, 0.7791, 0.7664], ["La", 0.3087, 0.5817, 0.1962], ["O", 0.4596, 0.2192, 0.2466], ["O", 0.6502, 0.9141, 0.0162], ["O", 0.2176, 0.3389, 0.3212], ["O", 0.7788, 0.7851, 0.2383], ["O", 0.9917, 0.7398, 0.379], ["O", 0.6114, 0.1239, 0.7817], ["O", 0.0278, 0.0397, 0.138], ["O", 0.3786, 0.0152, 0.1352], ["O", 0.1698, 0.2585, 0.8311], ["La", 0.8301, 0.8402, 0.4443], ["Ta", 0.8873, 0.1068, 0.2228], ["O", 0.4564, 0.2119, 0.9936], ["O", 0.9499, 0.3117, 0.8016], ["N", 0.9239, 0.4419, 0.4473], ["La", 0.5063, 0.6287, 0.4482], ["O", 0.9179, 0.9744, 0.3181], ["La", 0.2012, 0.846, 0.7759], ["La", 0.8523, 0.38, 0.998], ["Ta", 0.912, 0.927, 0.7291], ["La", 0.0387, 0.4619, 0.2566], ["N", 0.1489, 0.3748, 0.5977], ["O", 0.0291, 0.7875, 0.9014], ["O", 0.225, 0.1933, 0.0413], ["O", 0.736, 0.3288, 0.5346], ["La", 0.1963, 0.1381, 0.6188], ["O", 0.6489, 0.7674, 0.5224], ["O", 0.574, 0.7336, 0.1319], ["Ta", 0.2654, 0.398, 0.4726], ["Ta", 0.0843, 0.3976, 0.7497], ["O", 0.1802, 0.079, 0.4492]]}, "structure_after_r2scan": {"lattice_angstrom": [[11.571, 0.079, 0.174], [0.079, 11.189, 0.01], [0.174, 0.01, 11.431]], "sites_fractional": [["La", 0.4796, 0.8085, 0.9397], ["O", 0.7739, 0.2113, 0.3399], ["Ta", 0.4001, 0.8646, 0.2268], ["La", 0.0649, 0.6362, 0.5149], ["O", 0.3262, 0.7702, 0.1168], ["La", 0.6759, 0.5809, 0.185], ["Ta", 0.3505, 0.0744, 0.9774], ["Ta", 0.9034, 0.6532, 0.7916], ["O", 0.6715, 0.5366, 0.668], ["La", 0.5796, 0.151, 0.3175], ["O", 0.5852, 0.4657, 0.021], ["O", 0.476, 0.4532, 0.8037], ["La", 0.6702, 0.134, 0.9665], ["O", 0.7258, 0.0527, 0.1745], ["N", 0.5956, 0.6616, 0.856], ["O", 0.8524, 0.9952, 0.6092], ["O", 0.962, 0.206, 0.5435], ["Ta", 0.4779, 0.3617, 0.1372], ["N", 0.9891, 0.2506, 0.2762], ["O", 0.3819, 0.4478, 0.5901], ["Ta", 0.5209, 0.0307, 0.6711], ["O", 0.4628, 0.6645, 0.6548], ["La", 0.0453, 0.0986, 0.9373], ["O", 0.3277, 0.4369, 0.0778], ["O", 0.2327, 0.9688, 0.9319], ["O", 0.5527, 0.9426, 0.279], ["O", 0.6112, 0.2554, 0.13], ["O", 0.0663, 0.9799, 0.752], ["Ta", 0.6207, 0.4889, 0.857], ["Ta", 0.7812, 0.5072, 0.5235], ["O", 0.279, 0.5666, 0.4366], ["La", 0.805, 0.2007, 0.6913], ["O", 0.7952, 0.5629, 0.8822], ["La", 0.2076, 0.177, 0.2804], ["O", 0.7213, 0.3349, 0.8547], ["O", 0.2773, 0.9613, 0.2698], ["Ta", 0.3548, 0.5658, 0.7361], ["Ta", 0.6668, 0.8912, 0.1549], ["O", 0.3661, 0.0537, 0.6417], ["Ta", 0.6373, 0.7185, 0.6992], ["O", 0.1041, 0.6595, 0.2855], ["O", 0.5545, 0.8701, 0.7187], ["O", 0.2936, 0.2332, 0.4667], ["O", 0.8942, 0.5788, 0.6272], ["O", 0.5958, 0.0416, 0.5232], ["O", 0.3364, 0.6787, 0.8614], ["N", 0.4932, 0.4771, 0.2532], ["O", 0.0161, 0.5119, 0.8185], ["O", 0.0978, 0.3792, 0.0285], ["O", 0.4053, 0.744, 0.3397], ["Ta", 0.2491, 0.3351, 0.972], ["La", 0.0638, 0.8875, 0.2998], ["O", 0.2448, 0.4457, 0.8347], ["O", 0.2168, 0.6321, 0.6754], ["Ta", 0.8989, 0.2867, 0.4195], ["O", 0.8671, 0.1906, 0.0465], ["O", 0.8558, 0.0308, 0.8456], ["O", 0.4555, 0.0261, 0.8599], ["O", 0.8488, 0.4937, 0.1378], ["O", 0.6874, 0.5437, 0.3958], ["O", 0.014, 0.7662, 0.685], ["N", 0.7903, 0.7805, 0.7414], ["La", 0.2945, 0.5909, 0.2335], ["O", 0.4086, 0.236, 0.2319], ["O", 0.6614, 0.9206, 0.9933], ["O", 0.1957, 0.3939, 0.3261], ["O", 0.7685, 0.7857, 0.2225], ["O", 0.9547, 0.7915, 0.4446], ["O", 0.621, 0.1346, 0.7498], ["O", 0.0212, 0.0371, 0.1403], ["O", 0.4336, 0.9937, 0.0897], ["O", 0.1873, 0.236, 0.83], ["La", 0.7771, 0.8803, 0.4495], ["Ta", 0.8912, 0.1257, 0.2072], ["O", 0.405, 0.244, 0.9691], ["O", 0.9732, 0.2743, 0.7961], ["N", 0.9205, 0.4616, 0.4219], ["La", 0.4914, 0.5973, 0.4647], ["O", 0.89, 0.9981, 0.321], ["La", 0.1645, 0.7896, 0.8203], ["La", 0.8836, 0.3938, 0.9658], ["Ta", 0.9069, 0.9142, 0.7346], ["La", 0.0202, 0.4763, 0.2295], ["N", 0.1317, 0.3862, 0.5971], ["O", 0.9785, 0.7524, 0.8993], ["O", 0.2169, 0.1761, 0.0518], ["O", 0.7594, 0.3422, 0.5421], ["La", 0.17, 0.108, 0.5951], ["O", 0.66, 0.7294, 0.5283], ["O", 0.5518, 0.7661, 0.1336], ["Ta", 0.2599, 0.3978, 0.4872], ["Ta", 0.1031, 0.3777, 0.7599], ["O", 0.1284, 0.0397, 0.4248]]}, "run_times": ["r²SCAN and HSE06 on the channel's crystal in our DFT code (8 atoms): 279 s on 16 vCPUs (AMD EPYC).", "melt, quench and vibrations of the glass with PET-MAD, 6 runs (93 atoms): 976 to 1,586 s each on 4 vCPUs (Intel Xeon).", "r²SCAN relaxation of the glass in our DFT code, 6 runs (93 atoms): 315 to 918 s each on 16 vCPUs (Intel Xeon).", "levels of the glass in our DFT code, once with HSE06 and twice with dielectric-dependent PBE0, 6 runs (93 atoms): 209 to 682 s each on 16 vCPUs (AMD EPYC, Intel Xeon).", "melt and quench of the insulator on the channel with PET-MAD, 10 runs (233 atoms): 762 to 1,002 s each on 16 vCPUs (AMD EPYC, Intel Xeon).", "r²SCAN relaxation of the stack in our DFT code, 10 runs (233 atoms): 373 to 874 s each on 16 vCPUs (Intel Xeon)."]}